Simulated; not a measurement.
{"formula": "Fe15O16", "space_group": "P1", "property": "magnetic ground state among collinear orders", "method": {"name": "r²SCAN+U (U = 2.5 eV on Fe)", "program": "dft", "known_error": "On oxides and halides with a U in our tests, it told rightly whether a magnet has a net moment or is an antiferromagnet in 158 of 184, missed measured ordered moments by 0.3 μB on average, and gave an order to 10 of 11 that really have none. Its competing phases and elements may have used one too. Put on one zero, their energies agreed within 0.13 meV per atom in nine of ten, but about one magnetic run in fifty ended in another state."}, "notes": ["The moments are spins alone, and a site's is that within a sphere whose radius is about 0.4 of its atom's shortest bond.", "A label such as Fe1 counts that element's sites, in the structure's order.", "In our tests on oxides, the gap in r²SCAN with a U missed measured ones by 0.5 eV on average, and was about as often too wide as too narrow."], "caution": "Some of these results are doubtful; see the notes after them.", "structure": {"cell": {"a": 6.204, "b": 6.201, "c": 8.584, "alpha": 89.84, "beta": 90.15, "gamma": 90.98}, "sites": [["Fe", "1a", 0, 0, 0], ["Fe", "1a", -0.0027, 0.4989, 0.0013], ["Fe", "1a", 0.0027, 0.4975, 0.4934], ["Fe", "1a", 0.0101, 0.995, 0.5019], ["Fe", "1a", 0.1758, 0.2637, 0.7639], ["Fe", "1a", 0.2615, 0.7566, 0.7471], ["Fe", "1a", 0.2622, 0.7615, 0.2438], ["Fe", "1a", 0.2614, 0.2477, 0.2522], ["Fe", "1a", 0.4936, 0.5834, 0.4867], ["Fe", "1a", 0.5067, 0.4952, 0.9919], ["Fe", "1a", 0.5118, 0.009, -0.0087], ["Fe", "1a", 0.533, 0.2203, 0.6229], ["Fe", "1a", 0.7463, 0.2439, 0.2535], ["Fe", "1a", 0.7552, 0.7571, 0.2426], ["Fe", "1a", 0.7636, 0.748, 0.7479], ["O", "1a", 0.0168, 0.0125, 0.2398], ["O", "1a", 0.0088, 0.5308, 0.7331], ["O", "1a", 0.0164, 0.99, 0.7603], ["O", "1a", 0.0205, 0.5073, 0.261], ["O", "1a", 0.2203, 0.7444, 0.4957], ["O", "1a", 0.2557, 0.7163, -0.0049], ["O", "1a", 0.2456, 0.2618, 0.518], ["O", "1a", 0.2565, 0.2484, 0.9862], ["O", "1a", 0.4964, 0.9917, 0.2256], ["O", "1a", 0.5083, 0.498, 0.7269], ["O", "1a", 0.4947, 0.4898, 0.2634], ["O", "1a", 0.5207, 0.9688, 0.7533], ["O", "1a", 0.7556, 0.7491, 0.0048], ["O", "1a", 0.7551, 0.2767, 0.0191], ["O", "1a", 0.7781, 0.7253, 0.4843], ["O", "1a", 0.7879, 0.2406, 0.4915]], "relaxed_in": "r²SCAN+U (U = 2.5 eV on Fe)", "starting_structure": "a calculated one from the Materials Project"}, "values": {"magnetic_order": "ferrimagnetic", "kind_of_order_is_decided_in_this_method": true, "net_moment_μB_per_formula_unit": 4.0, "magnetisation_T": 0.14, "site_moments_μB": {"Fe1": -3.41, "Fe2": -3.39, "Fe3": 3.94, "Fe4": 3.4, "Fe5": -3.4, "Fe6": 3.4, "Fe7": -3.39, "Fe8": 3.43, "Fe9": -3.38, "Fe10": 3.41, "Fe11": 3.37, "Fe12": -3.63, "Fe13": 3.39, "Fe14": -3.4, "Fe15": 3.39, "O2": 0.08, "O3": -0.04, "O4": 0.08, "O5": 0.08, "O7": -0.03, "O8": -0.06, "O10": -0.13, "O11": -0.03, "O14": 0.05, "O15": 0.06, "O16": 0.05}, "list_of_orders": [{"order": "the ground state's order (spins opposed in none of the Fe2–Fe5 pairs at 2.79 Å, none of the Fe7–Fe9 pairs at 2.84 Å, all of the Fe6–Fe9 pairs at 2.87 Å, none of the Fe14–Fe9 pairs at 2.90 Å, all of the Fe12–Fe3 pairs at 3.95 Å, all of the Fe12–Fe6 pairs at 3.97 Å and all of the Fe15–Fe5 pairs at 4.01 Å)", "energy_meV_per_magnetic_atom": -55}, {"order": "spins opposed in all of the Fe2–Fe5 pairs at 2.79 Å, all of the Fe7–Fe9 pairs at 2.84 Å, all of the Fe6–Fe9 pairs at 2.87 Å, none of the Fe14–Fe9 pairs at 2.90 Å, all of the Fe12–Fe3 pairs at 3.95 Å, all of the Fe12–Fe6 pairs at 3.97 Å and all of the Fe15–Fe5 pairs at 4.01 Å", "energy_meV_per_magnetic_atom": -37}, {"order": "spins opposed in none of the Fe2–Fe5 pairs at 2.79 Å, all of the Fe7–Fe9 pairs at 2.84 Å, all of the Fe6–Fe9 pairs at 2.87 Å, none of the Fe14–Fe9 pairs at 2.90 Å, all of the Fe12–Fe3 pairs at 3.95 Å, all of the Fe12–Fe6 pairs at 3.97 Å and all of the Fe15–Fe5 pairs at 4.01 Å", "energy_meV_per_magnetic_atom": -37}, {"order": "parallel spins", "energy_meV_per_magnetic_atom": 0}]}, "ground_state": {"method": "r²SCAN+U", "program": "dft", "energy_above_hull_meV_per_atom": 59}, "notes_on_the_results": {"notes": ["By their coarse meshes of k-points, the list's energies can be several meV off.", "Started from a learned potential's guess instead, DFT relaxes the crystal into another form, with space group P-1 and 10.46 Å³ per atom, which is 25 meV per atom lower, and which the energy above the hull doesn't count. That form is ferrimagnetic, with moments of up to 3.98 μB within atomic spheres.", "The lowest calculated mixture of competing phases rests on the fitted energy of Fe, with which that metal's compounds are usually off by 0.1 eV for each of its atoms, and seldom by over 0.3. Alloys and other metal-rich compounds of Fe are left out in r²SCAN+U, and one of them might lower the mixture.", "Spins are parallel out to 2.85 Å, and opposed in all of the Fe6–Fe9 pairs at 2.88 Å and in all of the Fe3–Fe5 pairs at 2.94 Å. The pairs that O bridges at over 140° are Fe–O–Fe at 3.90 to 4.69 Å (140 to 178°), all opposed.", "This is the lowest state found from 56 collinear starts. The list's distances and energies, per Fe, are from rougher runs with fewer k-points, on the structure relaxed from parallel spins. With the two compared states relaxed and with the full k-points, this state lies 58 meV per Fe below parallel spins. The list leaves out further states, from −35 up.", "The electrons with a U may settle in several states, and this is the lowest that a search found in this cell."]}}